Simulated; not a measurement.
{"formula": "ScIr2Si4", "space_group": "Pnma", "property": "orbital make-up of the electronic states", "method": {"name": "r²SCAN, with Löwdin's projections of the states", "program": "our DFT code", "known_error": "In our tests on 61 crystals, our DFT code and VASP agreed within 0.05 eV on a centre and 1 point on a share nine times in ten, but another choice of orbitals often changes a share by 10 to 60% of itself, and typically moves a centre by 0.1 eV, or by 0.3 for an early metal's d and 0.7 for a metal's p."}, "notes": ["Our DFT code projects the states on free atoms' orbitals, made orthogonal by Löwdin's method, and our own script averages over energy, so counts and shares are approximate.", "A shell's centre is the mean energy of the middle 80% of its filled states, over all its element's atoms, and its marks are the means around their 10% and 90% points. Its count includes its share of the bonds, so a formally empty shell has one too.", "Energies are from the Fermi level, and states are counted down to −12 eV, or −17 for Sc 3d and Si 3p. A shell may have gaps between its marks, so its centre is a mean and needn't be a level. Weight in a distant band can pull a mark far out, and the centre too.", "Densities of states are of both spins, and are converged to about 5%, except beside narrow peaks and in dips. Those at the Fermi level are averaged over about 0.1 eV, so beside a steep edge they take in its tail.", "The rest of the states lies in shells that aren't named, such as most elements' outer s, or in no orbital, as between the atoms. Most metals' empty p shells aren't projected on, so their neighbours' counts and shares take in part of that weight.", "The d shell of Sc is wide enough to take in part of the neighbours' states, so its weight in the filled states and at the Fermi level can be too high.", "These states are calculated without spin–orbit coupling, which would split Ir 5d."], "values": {"filled_shells": {"Sc 3d": {"electrons_per_atom": 2.0, "centre_eV": -2.84, "lower_mark_eV": -8.0, "upper_mark_eV": -0.5}, "Ir 5d": {"electrons_per_atom": 8.1, "centre_eV": -4.18, "lower_mark_eV": -7.1, "upper_mark_eV": -1.9}, "Si 3p": {"electrons_per_atom": 2.7, "centre_eV": -4.67, "lower_mark_eV": -9.1, "upper_mark_eV": -1.2}}, "states_at_the_fermi_level_per_eV_per_atom": 0.2, "mean_states_per_eV_per_atom_in_ranges_from_the_fermi_level": {"−1.5 to 0 eV": 0.35, "−0.3 to 0 eV": 0.22, "0 to 0.3 eV": 0.2, "0 to 1.5 eV": 0.3}, "shares_at_the_fermi_level_percent": {"Si 3p": 40, "Sc 3d": 24, "Ir 5d": 20, "the rest": 17}, "states_at_the_fermi_level_per_eV_per_atom_of_its_element": {"Sc 3d": 0.33, "Ir 5d": 0.14, "Si 3p": 0.14}}, "structure": {"cell": {"a": 16.116, "b": 3.997, "c": 6.508}, "sites": [["Sc", "4c", 0.141, 0.25, 0.004], ["Ir", "4c", 0.2145, 0.25, 0.5377], ["Ir", "4c", 0.4669, 0.25, 0.7498], ["Si", "4c", 0.065, 0.25, 0.4632], ["Si", "4c", 0.3063, 0.25, 0.2429], ["Si", "4c", 0.3187, 0.25, 0.8231], ["Si", "4c", 0.4635, 0.25, 0.3732]], "relaxed_in": "r²SCAN", "starting_structure": "a calculated one from the Alexandria database"}, "ground_state": {"method": "r²SCAN", "program": "our DFT code", "energy_above_hull_meV_per_atom": 37, "magnetic_order": "none"}, "notes_on_the_results": {"notes": ["Within 1.5 eV of the Fermi level the density of states, per eV and atom and averaged over about 0.1 eV, is highest (0.71) at the upper end of that range. Within 1.5 eV of the Fermi level it is lowest (0.12) at +0.75 eV."]}, "run_times": {"this_property": ["Our DFT code, r²SCAN single point with density of states (28 atoms, 162 k-points, 680-point k-mesh for the density of states): 2.8 min on 16 vCPUs (Intel Xeon)."]}}